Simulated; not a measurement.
{"formula": "Sr2CdPuO6", "space_group": "P2_1/c", "property": "relaxed structure and formation energy", "method": {"name": "r²SCAN", "program": "dft", "known_error": "On compounds of Pa to Cm in our tests, with or without rVV10, it missed over 50 measured formation enthalpies by 0.07 to 0.08 eV per atom and 147 volumes by 2.2% on average."}, "notes": ["A learned potential took the relaxation's first steps, and DFT finished it. No distortion of lower symmetry was looked for, except any that an order of spins or orbitals brings, so the crystal may be unstable against one.", "The values with spin–orbit coupling rest on a further run, with no atom moved and the spins started along c. All the others leave it out. With Pa to Cm we haven't tested the coupling's effect on the formation energy against measurement, and it can differ much between functionals and between programs.", "The hull is built from a list of measured and predicted phases of these elements, in the same method. Most of those were relaxed by a learned potential and then loosely by DFT, which in a few left the potential's cell as it was.", "In our tests the cohesive energies of Th to Cm missed by up to 1 eV per atom.", "The density takes Pu's mass number as 244.", "A label such as O1 counts that element's sites, in the structure's order.", "Our list of phases has no other structure of this formula, so none was compared.", "A partly filled 5f shell has several states in r²SCAN, and a calculation can end in one that is up to 0.1 eV per atom above the lowest, with another gap and another ranking of the magnetic orders.", "The moments on plutonium are the spins alone, without the orbital moment, which opposes the spin and is usually as large or larger. The real moments on plutonium, and their order, may be quite different, or they may vanish.", "Plutonium has no stable isotope, so this crystal is radioactive.", "Its gap is called direct or indirect in the zone of the magnetic cell, which is twice as large as the crystal's primitive cell and folds its bands. r²SCAN puts the filled 5f levels of plutonium too high and the empty ones too low, so the real gap may be much wider than r²SCAN's, as it was by 1.5 to 2 eV in our tests of three dioxides.", "r²SCAN can choose the wrong magnetic order, or give one to a crystal that really has none."], "caution": "Some of these results are doubtful; see the notes after them.", "structure": {"cell": {"a": 5.877, "b": 6.021, "c": 10.203, "beta": 125.2}, "sites": [["Sr", "4e", 0.2382, 0.0493, 0.7487], ["Cd", "2a", 0, 0, 0], ["Pu", "2d", 0.5, 0, 0.5], ["O", "4e", 0.1706, 0.1874, 0.4554], ["O", "4e", 0.2575, 0.7185, 0.4459], ["O", "4e", 0.3596, 0.0363, 0.2632]], "relaxed_in": "r²SCAN", "before_relaxation": {"source": "a calculated one from the Alexandria database", "space_group": "P2_1/c", "cell": {"a": 5.926, "b": 6.1, "c": 10.28, "beta": 124.95}, "sites": [["Sr", "4e", 0.236, 0.0499, 0.7478], ["Cd", "2a", 0, 0, 0], ["Pu", "2d", 0.5, 0, 0.5], ["O", "4e", 0.1705, 0.1875, 0.4534], ["O", "4e", 0.2585, 0.7207, 0.4427], ["O", "4e", 0.3639, 0.04, 0.2643]]}}, "values": {"formation_energy_eV_per_atom": -2.698, "energy_above_hull_meV_per_atom": 10, "cohesive_energy_eV_per_atom": 5.19, "band_gap_eV": 0.83, "gap_is_direct": true, "least_direct_gap_eV": 0.83, "density_g_per_cm3": 7.07, "volume_Å3_per_atom": 14.75, "magnetic_order": "antiferromagnetic", "kind_of_order_is_decided_in_this_method": true, "net_moment_μB_per_formula_unit": 0.0, "formation_energy_with_spin_orbit_eV_per_atom": -2.754, "band_gap_with_spin_orbit_eV": 1.3, "dimensions_of_bonding": 3, "is_polar": false, "nearest_neighbours_Å": {"Pu–O": 2.05, "Cd–O": 2.28, "Sr–O": 2.49}, "neighbours": {"Sr": "8 O at 2.49 to 2.98 Å [2 more O at 3.48 to 3.58 Å]", "Cd": "6 O (2 at 2.28 and 4 at 2.30 Å) [CdO₆ octahedron, angles 87 to 93°]", "Pu": "6 O (2 at 2.05 and 4 at 2.07 Å) [PuO₆ octahedron]", "O1": "1 Pu at 2.05 Å, 1 Cd at 2.30 Å and 3 Sr (1 at 2.52, 1 at 2.84 and 1 at 2.90 Å)", "O2": "1 Pu at 2.07 Å, 1 Cd at 2.30 Å and 3 Sr (1 at 2.53, 1 at 2.78 and 1 at 2.98 Å)", "O3": "1 Pu at 2.07 Å, 1 Cd at 2.28 Å and 2 Sr at 2.49 and 2.58 Å"}, "shortest_distances_of_other_pairs_Å": {"Sr–Cd": 3.42, "Sr–Pu": 3.43}, "lowest_mixture_of_other_formulas": [{"formula": "Sr2PuO5", "space_group": "P2_1/c", "share_of_atoms": 0.8, "formation_energy_eV_per_atom": -3.071, "structure_is_by_analogy": true}, {"formula": "CdO", "space_group": "Fm-3m", "share_of_atoms": 0.2, "formation_energy_eV_per_atom": -1.257, "structure_is_from": "the Materials Project"}], "energy_above_that_mixture_meV_per_atom": 10}, "notes_on_the_results": {"notes": ["Through its 8 O, Sr shares faces with 1 Cd and 1 Pu, edges with 4 Sr, 2 Cd and 2 Pu, and corners with 6 Sr, 1 Cd and 1 Pu. Through its 6 O, Cd shares faces with 2 Sr, edges with 4 Sr, and corners with 2 Sr and 6 Pu. Through its 6 O, Pu shares faces with 2 Sr, edges with 4 Sr, and corners with 2 Sr and 6 Cd.", "The formation energy is relative to fcc Sr (ferromagnetic in r²SCAN, unlike the real metal; the moments lower that metal by about 8 meV per Sr atom), hcp Cd, distorted δ-Pu (not its usual form, antiferromagnetic in r²SCAN, unlike the real metal) and O₂ molecules.", "Its band edges weren't searched for again with spin–orbit coupling, so its gap with that may be too wide.", "The moments vanish in a run with spin–orbit coupling, so the magnetic order that is given may exist only without it."]}, "run_times": {"relaxation_and_ground_state": ["The learned potential PET-OMat, first guess at the structure, which DFT may not use (20 atoms): 8 s on 4 vCPUs (AMD EPYC).", "r²SCAN single point, 2 runs (20 atoms): 34 s (72 k-points, light settings) and 1.9 min (36 k-points, spin-polarised) on 4 vCPUs (Intel Xeon).", "r²SCAN single point, 21 runs (spin-polarised): from 27 s (20 atoms, 72 k-points, light settings) to 2.8 min (40 atoms, 32 k-points, light settings) on 16 vCPUs, summing to 28 min.", "r²SCAN relaxation (20 atoms, 72 k-points, spin-polarised, 7 steps): 2.6 min on 16 vCPUs (Intel Xeon).", "r²SCAN single point with band energies, 3 runs (40 atoms, spin-polarised): from 42 s (24 k-points, bands at 12 k-points) to 5.2 min (72 k-points, bands at 100 k-points) on 16 vCPUs, summing to 10 min.", "r²SCAN+SOC single point with band energies, 2 runs (40 atoms, 24 k-points, bands at 12 k-points): 11 to 22 min each on 16 vCPUs.", "Together these used 20 vCPU-hours."]}}